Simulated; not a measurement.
{"formula": "Hf2ZrPt4Sb4", "space_group": "I-42m", "property": "lattice thermal conductivity", "of": {"temperature_K": 300}, "method": {"name": "the phonons' Boltzmann equation with three-phonon, four-phonon and isotope scattering, and wave-like tunnelling between branches, on forces from r²SCAN", "program": "The DFT code, phono3py 4.13 and FourPhonon 1.3, with our own scripts for the force constants", "known_error": "In our test of r²SCAN near 300 K on 44 crystals that are bonded in three dimensions, it lay typically 13% above single crystals' measured values and 50% above polycrystals', and one in ten was off by a factor of 2."}, "notes": ["Hf and Zr are ordered here on sites with like surroundings, over which a real sample may mix them at random. The conductivity is the ordered model's. Scattering by disorder is left out, so the disordered alloy's may be several times lower, above all where it mixes unlike masses.", "The conductivity is a mean over directions, for the perfect lattice as it is at 0 K, whether or not that survives to this temperature.", "The force constants were fitted to the forces in 126 randomly displaced supercells, with Born charges found by perturbation theory with r²SCAN.", "The strongest bonds set the cubic forces' share, which says little of a loosely held atom.", "The carriers' medians are weighted by the heat that each mode carries, and that of the free path needn't be the product of the other two. These medians follow whichever modes still carry the heat, so more scattering can raise them.", "Branches are counted from the lowest at each wavevector.", "The phonons' mesh has 810 wavevectors, and a listed mode's share of the heat is that of all its equivalent wavevectors together. The modes nearest Γ also stand for the longer waves that the mesh misses, so their shares, and those of the lowest frequencies, depend on the mesh.", "Tunnelling between branches is in the conductivity, and is left out of the shares of the heat and of the medians.", "The grains' walls are taken to scatter every phonon. The values by axis within one grain include tunnelling.", "An element's sites are numbered in the order in which the structure lists them.", "Wavevectors q are in the reciprocal axes of the conventional cell.", "The values leave out spin–orbit coupling.", "The remaining notes are on the crystal's structure and ground state.", "The gap in r²SCAN is typically 20 to 30% too narrow, by our tests.", "With spin–orbit coupling a gap in r²SCAN is usually too narrow, so it needn't be nearer the real one than the gap without."], "values": {"conductivity_W_per_m_K": 8.2, "conductivity_by_axis_W_per_m_K": {"a": 8.5, "b": 8.5, "c": 7.7}, "isotopically_pure_conductivity_W_per_m_K": 8.3, "conductivity_in_100_nm_grains_W_per_m_K": 4.1, "conductivity_by_axis_within_one_100_nm_grain_W_per_m_K": {"a": 4.4, "b": 4.4, "c": 3.5}, "frequency_below_which_heat_is_carried_in_100_nm_grains_cm-1": {"50%": 56, "90%": 133}, "percent_of_heat_by_the_lowest_three_branches_in_100_nm_grains": 65, "lattice_thermal_diffusivity_mm2_per_s": 4.8, "isochoric_heat_capacity_MJ_per_m3_K": 1.73, "heat_carriers": {"median_free_path_nm": 97, "median_speed_km_per_s": 2.0, "median_lifetime_ps": 38, "percent_of_heat_capacity_that_carries_half_the_heat": 1.0}, "frequency_below_which_heat_is_carried_cm-1": {"50%": 41, "90%": 92}, "percent_of_heat_by_frequency_cm-1": {"0 to 20": 17, "20 to 40": 32, "40 to 60": 24, "60 to 80": 12, "80 to 100": 7, "100 to 120": 2, "120 to 140": 3, "over 140": 4}, "percent_of_heat_by_branch": {"1": 30, "2": 24, "3": 27, "4": 3, "5": 2, "6": 2, "7 to 33": 12}, "modes_that_carry_the_most_heat": [{"branch": 3, "at": "q = (1/9, 0, 0)", "equivalent_wavevectors": 4, "frequency_cm-1": 23, "speed_km_per_s": 4.0, "lifetime_ps": 140, "percent_of_heat": 4.2}, {"branch": 3, "at": "q = (1/9, 0, 1/5)", "equivalent_wavevectors": 8, "frequency_cm-1": 33, "speed_km_per_s": 4.0, "lifetime_ps": 74, "percent_of_heat": 3.6}, {"branch": 1, "at": "q = (1/9, 0, 1/5)", "equivalent_wavevectors": 8, "frequency_cm-1": 15, "speed_km_per_s": 1.9, "lifetime_ps": 310, "percent_of_heat": 3.6}, {"branch": 1, "at": "q = (1/9, 0, 0)", "equivalent_wavevectors": 4, "frequency_cm-1": 13, "speed_km_per_s": 2.3, "lifetime_ps": 300, "percent_of_heat": 3.0}, {"branch": 3, "at": "q = (0, 0, 1/5)", "equivalent_wavevectors": 2, "frequency_cm-1": 21, "speed_km_per_s": 3.9, "lifetime_ps": 180, "percent_of_heat": 2.4}, {"branch": 2, "at": "q = (1/9, 0, 0)", "equivalent_wavevectors": 4, "frequency_cm-1": 14, "speed_km_per_s": 2.4, "lifetime_ps": 220, "percent_of_heat": 2.4}, {"branch": 2, "at": "q = (1/9, 0, 1/5)", "equivalent_wavevectors": 8, "frequency_cm-1": 19, "speed_km_per_s": 2.3, "lifetime_ps": 120, "percent_of_heat": 2.1}, {"branch": 2, "at": "q = (1/9, 1/9, 1/5)", "equivalent_wavevectors": 8, "frequency_cm-1": 20, "speed_km_per_s": 2.1, "lifetime_ps": 140, "percent_of_heat": 1.7}], "heat_capacity_weighted_anharmonic_linewidth_percent_of_frequency": 0.48, "cubic_forces_at_classical_thermal_displacements_percent_of_harmonic": 15, "four_phonon_percent_of_heat_carrying_phonons_scattering": 3, "tunnelling_percent_of_conductivity": 1}, "structure": {"cell": {"a": 6.371, "c": 12.482}, "sites": [["Hf", "4d", 0, 0.5, 0.25], ["Zr", "2a", 0, 0, 0], ["Pt", "8i", 0.2358, 0.2358, 0.1321], ["Sb", "4c", 0, 0.5, 0], ["Sb", "4e", 0, 0, 0.2662]], "relaxed_in": "r²SCAN", "starting_structure": "a calculated one from the Open Quantum Materials Database"}, "ground_state": {"method": "r²SCAN", "program": "dft", "energy_above_hull_meV_per_atom": 0, "magnetic_order": "none"}, "notes_on_the_results": {"notes": ["The conductivity would be 4% higher without four-phonon scattering, and unchanged in the relaxation-time approximation.", "Our own correction for the longest sound waves, which phono3py's mesh samples poorly, gives 12% of the conductivity.", "By the fitted force constants, the lowest optical mode at Γ is 92 cm⁻¹, with 61% of its kinetic energy on Pt and 29% on Sb (24% on Sb1); and the lowest mode of the waves that double the cell, at the zone-boundary point q = (0, 0, 1), is 49 cm⁻¹, moving the atoms mostly perpendicular to c, with 47% of its kinetic energy on Pt, 29% on Hf and 24% on Sb (16% on Sb2). A mode can be low because its atoms are heavy, so these shares needn't show which atom is held most loosely.", "A separate calculation of its harmonic spectrum, by frozen waves, found no imaginary mode at its own wavevectors."]}, "run_times": {"this_property": ["Drawing of randomly displaced supercells: 1 s on 4 vCPUs (AMD EPYC).", "r²SCAN single point, 118 runs: from 12 s (33 atoms, 12 k-points) to 47 s (55 atoms, 16 k-points) on 16 vCPUs (AMD EPYC), summing to 44 min.", "r²SCAN single point, 12 runs (33 atoms, 9 k-points): 23 to 34 s each on 4 vCPUs (AMD EPYC), summing to 5.8 min.", "r²SCAN DFPT permittivity and Born charges with their ground state (11 atoms, 75 k-points, further k-points of its own for the field's response): 55 s on 16 vCPUs (AMD EPYC).", "phono3py and FourPhonon, phonon Boltzmann transport with three-phonon scattering and randomly sampled four-phonon processes, after a fit of force constants to given forces (11 atoms, 810 three-phonon q-points): 3.8 min on 16 vCPUs (AMD EPYC).", "Together these used 13 vCPU-hours."]}}